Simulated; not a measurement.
{"formula": "ThNF", "space_group": "R-3m", "property": "Seebeck coefficient against doping and temperature", "of": {"carriers": "holes"}, "method": {"name": "Boltzmann equation at a constant relaxation time, on HSE06's bands with spin–orbit coupling, as our own script fitted them to its levels and r²SCAN's", "program": "The DFT code and BoltzTraP2 26.3.1", "known_error": "In our only tests with gaps over 1 eV in r²SCAN, on three oxides and TiCoSb, whose gaps reach 2.2 eV, it fell short of all 14 measured coefficients, typically by a third."}, "notes": ["BoltzTraP2 interpolated the bands from 160 k-points that symmetry leaves distinct, and misses further points near the edges by about 1 meV.", "Each mass is that of one parabolic band with as many holes and the same conductivity or Seebeck coefficient.", "While one sign of carrier conducts, the coefficient depends on how the relaxation time changes with energy, and not on its length. The second set of values has scattering in proportion to the density of states, which in doped crystals missed measurements by more, nearly always falling short, and sometimes had the wrong sign.", "The highest power factor is sought among the dopings of 10¹⁷ to 10²¹ per cm³ that give the coefficient the carriers' own sign, and leave the Fermi level within 0.5 eV of the gap.", "Doping only moves the Fermi level in the static crystal's bands, which is crude at 10²¹ per cm³. Phonon drag and polarons are left out, and whether the crystal can be so doped or so heated isn't calculated.", "The remaining notes are on the crystal's structure and ground state.", "The gap in r²SCAN is typically 20 to 30% too narrow, by our tests."], "caution": "Some of these results are doubtful; see the notes after them.", "values": {"net_doping_per_cm3": [1e+18, 1e+19, 1e+20, 1e+21], "seebeck_coefficient_microvolt_per_K": {"300 K": [638, 439, 241, 61], "600 K": [696, 498, 300, 107], "900 K": [731, 532, 334, 138]}, "seebeck_coefficient_with_scattering_by_density_of_states_microvolt_per_K": {"300 K": [635, 436, 238, 58], "600 K": [692, 494, 296, 102], "900 K": [725, 527, 328, 132]}, "seebeck_coefficient_by_axis_microvolt_per_K": {"a": {"300 K": [638, 439, 241, 61], "600 K": [696, 498, 300, 107], "900 K": [731, 532, 334, 138]}, "c": {"300 K": [648, 450, 257, 90], "600 K": [735, 537, 339, 146], "900 K": [776, 578, 380, 180]}}, "conductivity_over_relaxation_time_1e18_per_ohm_m_s": {"300 K": [0.027, 0.27, 2.7, 26], "600 K": [0.027, 0.27, 2.7, 26], "900 K": [0.026, 0.26, 2.6, 26]}, "conductivity_over_relaxation_time_by_axis_1e18_per_ohm_m_s": {"a": {"300 K": [0.041, 0.41, 4.1, 40], "600 K": [0.04, 0.4, 4.0, 39], "900 K": [0.039, 0.39, 3.9, 38]}, "c": {"300 K": [9e-06, 9e-05, 0.0009, 0.012], "600 K": [1.1e-05, 0.00011, 0.0011, 0.014], "900 K": [1.3e-05, 0.00013, 0.0013, 0.016]}}, "fermi_level_below_the_valence_band_top_eV": {"300 K": [-0.14, -0.08, -0.01, 0.12], "600 K": [-0.32, -0.2, -0.07, 0.11], "900 K": [-0.51, -0.33, -0.14, 0.09]}, "conductivity_mass_in_electron_masses": {"300 K": [1.0, 1.0, 1.0, 1.1], "600 K": [1.1, 1.1, 1.1, 1.1], "900 K": [1.1, 1.1, 1.1, 1.1]}, "seebeck_mass_in_electron_masses": {"300 K": [3.1, 3.0, 2.9, 2.1], "600 K": [2.4, 2.4, 2.4, 2.0], "900 K": [2.1, 2.1, 2.1, 1.8]}, "highest_power_factor_over_relaxation_time_1e10_W_per_m_K2_s": {"300 K": 18, "600 K": 35, "900 K": 51}, "doping_at_that_power_factor_per_cm3": {"300 K": 2e+20, "600 K": 5e+20, "900 K": 7e+20}, "seebeck_coefficient_at_that_power_factor_microvolt_per_K": {"300 K": 169, "600 K": 168, "900 K": 170}, "gap_of_these_bands_eV": 3.26}, "structure": {"cell": {"a": 4.008, "c": 20.323}, "sites": [["Th", "6c", 0, 0, 0.2387], ["N", "6c", 0, 0, 0.1223], ["F", "6c", 0, 0, 0.3681]], "relaxed_in": "r²SCAN", "starting_structure": "a calculated one from the Materials Project"}, "ground_state": {"method": "r²SCAN", "program": "dft", "energy_above_hull_meV_per_atom": 0, "magnetic_order": "none"}, "notes_on_the_results": {"notes": ["The bands are r²SCAN's, corrected by a fit to HSE06's own levels at 58 k-points. Near the edges the fit misses a point that is left out of it by about 2 meV, on average.", "The bands have a gap of 3.26 eV, against a gap of 2.58 eV in r²SCAN with spin–orbit coupling. HSE06 places f bands only roughly, so these results would be unreliable if the narrow f bands of Th lay near a band edge, which this calculation doesn't tell.", "Within 0.3 eV of their top, the valence bands have maxima at a point near k = (0.33, 0.33, 0.5) (2 valleys). Here k is in the reciprocal axes of the conventional cell. Valleys with a barrier of under 15 meV between them count as one.", "The values without an axis are for grains of all orientations side by side. It can conduct under 5% as well along c as it does at best, so the coefficient there is of little use."]}, "run_times": {"this_property": ["r²SCAN+SOC single point with band energies, 2 runs (6 atoms, 108 k-points): 9 s (bands at 58 k-points) and 11 s (bands at 84 k-points) on 16 vCPUs (AMD EPYC).", "r²SCAN+SOC single point with band energies, 3 runs (6 atoms, 108 k-points): from 8 s (bands at 10 k-points) to 15 s (bands at 42 k-points) on 4 vCPUs (AMD EPYC), summing to 32 s.", "Gaussian-process model of a hybrid's correction to the bands, 3 runs: 1 to 2 s each on 4 vCPUs (AMD EPYC), summing to 4 s.", "HSE06+SOC single point with band energies, 2 runs (6 atoms, 64 k-points, light settings): 40 s (bands at 20 k-points) and 42 s (bands at 28 k-points) on 16 vCPUs (AMD EPYC).", "BoltzTraP2, band interpolation and Boltzmann transport (6 atoms, 3 bands, 160 irreducible k-points): 4 s on 4 vCPUs (AMD EPYC).", "BoltzTraP2, band interpolation and search for valleys (6 atoms, 3 bands, 160 irreducible k-points): 3 s on 4 vCPUs (AMD EPYC).", "Together these used 30 vCPU-minutes."]}}